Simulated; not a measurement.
{"formula": "Y8CAs3Se4", "space_group": "R-3m", "property": "Bader charges", "method": {"name": "r²SCAN, with Bader's analysis of the density", "program": "our DFT code", "known_error": "In our tests on over 100 crystals, our DFT code's and VASP's mean charges of an element differed by 0.01 e in the median, and by about 0.3 e at most, in perchlorates, where our DFT code's match a calculation with all the electrons."}, "notes": ["Sites are numbered by element in the order of the structure's list, and are given only where an element's atoms differ by 0.05 e or more.", "A Bader charge is not an oxidation state: in a salt it's usually smaller, and in an alloy it also counts how the atoms share the space.", "Our own script averages the atoms' charges, and gives any maximum of the density on a bond between two like atoms of a non-metal or metalloid to those atoms.", "Electrons between the atoms, as in an electride, count as an atom's unless the density has a maximum there."], "values": {"mean_charges_e": {"Y": 1.79, "C": -2.39, "As": -1.95, "Se": -1.51}, "charges_of_unlike_sites_e": {"Se1": -1.45, "Se2": -1.54}, "mean_basin_volumes_Å3": {"Y": 15.6, "C": 23.8, "As": 32.2, "Se": 32.3}}, "structure": {"cell": {"a": 8.06, "c": 19.958}, "sites": [["Y", "6c", 0, 0, 0.2538], ["Y", "18h", 0.1544, 0.8456, 0.0741], ["C", "3a", 0, 0, 0], ["As", "9e", 0.5, 0, 0], ["Se", "3b", 0, 0, 0.5], ["Se", "9d", 0.5, 0, 0.5]], "relaxed_in": "r²SCAN", "starting_structure": "a calculated one from the Alexandria database"}, "ground_state": {"method": "r²SCAN", "program": "our DFT code", "energy_above_hull_meV_per_atom": 24, "magnetic_order": "none"}, "run_times": {"this_property": ["Our DFT code, r²SCAN single point with Bader charges (16 atoms, 700 k-points): 42 s on 16 vCPUs (Intel Xeon)."]}}